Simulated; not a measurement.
{"formula": "CaSnO2S", "space_group": "P4mm", "property": "elastic stiffness", "method": {"name": "r²SCAN, from the stresses under strains of about 1% with the atoms relaxed, at 0 K", "program": "dft", "known_error": "In our tests of r²SCAN on semiconductors and insulators without moments, the bulk modulus was typically 6% from the measured one (167 crystals), and the shear modulus 4%, mostly too high (57)."}, "notes": ["The constants are the independent ones, in Voigt's notation, with x along a and y in the plane of a and b.", "The first three moduli are a polycrystal's, as Hill's means of Reuss's and Voigt's bounds, and they give the sound speeds and the Debye temperature. The hydrostatic bulk modulus is a single crystal's, in the limit of zero pressure. The minimum conductivity is Cahill's estimate of what vibrations alone would carry in the same solid fully disordered, at high temperature, and isn't the crystal's.", "An elastically stable crystal can still have unstable vibrations.", "The values leave out spin–orbit coupling.", "The remaining notes are on the crystal's structure and ground state.", "The gap in r²SCAN is typically 20 to 30% too narrow, by our tests."], "structure": {"cell": {"a": 3.842, "c": 5.791}, "sites": [["Ca", "1a", 0, 0, 0], ["Sn", "1b", 0.5, 0.5, 0.3708], ["O", "2c", 0.5, 0, 0.2438], ["S", "1b", 0.5, 0.5, 0.7784]], "relaxed_in": "r²SCAN", "starting_structure": "a calculated one from the Open Quantum Materials Database"}, "values": {"bulk_modulus_GPa": 96.5, "shear_modulus_GPa": 47.2, "young_modulus_GPa": 122, "poisson_ratio": 0.29, "elastically_stable": true, "elastic_constants_GPa": {"C11": 182, "C12": 85.4, "C13": 52.5, "C33": 140, "C44": 32.9, "C66": 79.2}, "density_g_per_cm3": 4.33, "hydrostatic_bulk_modulus_GPa": 94.6, "bulk_modulus_bounds_GPa": [94.6, 98.3], "shear_modulus_bounds_GPa": [44.5, 49.9], "universal_anisotropy_index": 0.65, "bulk_over_shear_modulus": 2.04, "young_moduli_along_x_y_z_GPa": [136, 136, 119], "linear_compressibilities_along_x_y_z_per_TPa": [2.74, 2.74, 5.09], "longitudinal_sound_speed_km_per_s": 6.07, "transverse_sound_speed_km_per_s": 3.3, "mean_sound_speed_km_per_s": 3.68, "debye_temperature_K": 426, "minimum_lattice_thermal_conductivity_W_per_m_K": 1.1}, "ground_state": {"method": "r²SCAN", "program": "dft", "energy_above_hull_meV_per_atom": 22, "magnetic_order": "none"}, "run_times": {"this_property": ["r²SCAN relaxation in a fixed cell for the elastic constants, 5 runs (5 atoms, 216 k-points): from 7 s (2 steps) to 19 s (4 steps) on 4 vCPUs, summing to 79 s."]}}